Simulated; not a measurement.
{"formula": "CaHCl3", "space_group": "P2_1/c", "property": "relaxed structure and formation energy", "method": {"name": "r²SCAN+rVV10", "program": "dft"}, "notes": ["The hull is built from a list of measured and predicted phases of these elements, in the same method. Most of those were relaxed by a learned potential and then loosely by DFT, which in a few left the potential's cell as it was.", "The formation energy leaves out zero-point energy, which matters with so much hydrogen.", "A label such as Cl1 counts that element's sites, in the structure's order.", "The formation energy is relative to fcc Ca, H₂ molecules and Cl₂ molecules.", "Our list of phases has no other structure of this formula, so none was compared.", "The gap of a halide in r²SCAN+rVV10 is typically 25 to 35% too narrow, by our tests."], "caution": "Some of these results are doubtful; see the notes after them.", "values": {"formation_energy_eV_per_atom": -1.901, "energy_above_hull_meV_per_atom": 37, "cohesive_energy_eV_per_atom": 3.6, "band_gap_eV": 6.2, "gap_is_direct": false, "least_direct_gap_eV": 6.24, "density_g_per_cm3": 2.33, "volume_Å3_per_atom": 21.05, "magnetic_order": "none", "dimensions_of_bonding": 3, "is_polar": false, "nearest_neighbours_Å": {"H–Cl": 1.47, "Ca–Cl": 2.73}, "neighbours": {"Ca": "7 Cl at 2.73 to 2.91 Å", "H": "2 Cl at 1.47 and 1.65 Å (170° apart)", "Cl1": "3 Ca (1 at 2.73, 1 at 2.78 and 1 at 2.80 Å)", "Cl2": "1 H at 1.65 Å and 2 Ca at 2.78 and 2.83 Å (Ca–Cl–Ca 101°)", "Cl3": "1 H at 1.47 Å and 2 Ca at 2.91 Å (Ca–Cl–Ca 141°)"}, "lowest_mixture_of_other_formulas": [{"formula": "CaCl2", "space_group": "Pbca", "share_of_atoms": 0.6, "formation_energy_eV_per_atom": -2.808, "structure_is_by_analogy": true}, {"formula": "HCl", "space_group": "Cmc2_1", "share_of_atoms": 0.4, "formation_energy_eV_per_atom": -0.632, "structure_is_from": "the Materials Project"}], "energy_above_that_mixture_meV_per_atom": 37}, "structure": {"cell": {"a": 6.486, "b": 7.093, "c": 10.36, "beta": 117.97}, "sites": [["Ca", "4e", 0.1515, 0.1355, 0.2099], ["H", "4e", 0.3085, 0.5524, 0.0855], ["Cl", "4e", 0.122, 0.1659, 0.9341], ["Cl", "4e", 0.2486, 0.6446, 0.9256], ["Cl", "4e", 0.3974, 0.0107, 0.7377]], "relaxed_in": "r²SCAN+rVV10", "before_relaxation": {"source": "a calculated one from the Alexandria database", "space_group": "P2_1/c", "cell": {"a": 7.899, "b": 7.447, "c": 10.217, "beta": 115.56}, "sites": [["Ca", "4e", 0.0629, 0.1641, 0.1958], ["H", "4e", 0.2829, 0.512, 0.0903], ["Cl", "4e", 0.1309, 0.1404, 0.9519], ["Cl", "4e", 0.2302, 0.6002, 0.8985], ["Cl", "4e", 0.3187, 0.0323, 0.7286]]}}, "notes_on_the_results": {"notes": ["DFT reaches this structure both by itself and after a learned potential has taken the relaxation's first steps. No distortion of lower symmetry was looked for, except any that an order of spins or orbitals brings, so the crystal may be unstable against one.", "The crystal's relaxation moved far from the starting structure.", "Through its 7 Cl, Ca shares edges with 3 Ca, and corners with 4 Ca.", "The crystal's strongest bonds, judged by their lengths, formed layers before its relaxation, and now form a three-dimensional network. A bond that joins them, Ca–Cl, has shortened from 4.83 to 2.91 Å.", "The CaCl₂ in the mixture lies 10 meV per atom below a measured form, which is in space group Pnnm (COD 1011280).", "No moments survive from a start with parallel spins.", "The band gap is indirect, from a point near k = (0.21, 0, −0.2) to a point near k = (0.27, 0, −0.67). At their nearest, the two edges' k-points lie 0.30 Å⁻¹ apart. The least direct gap lies at a point near k = (0.23, 0, −0.23). Here k is in the reciprocal axes of the conventional cell."], "on_the_method": {"known_error": "On compounds with a large volume per atom in our tests, it missed measured formation enthalpies by 0.06 eV per atom and volumes by 1.7% on average. Its competing phases and elements may have used any of our builds. Put on one zero, their energies agreed within 0.13 meV per atom in nine of ten, but about one magnetic run in fifty ended in another state."}}, "run_times": {"relaxation_and_ground_state": ["The learned potential PET-MAD, first guess at the structure, which DFT may not use (20 atoms): 17 s on 4 vCPUs (AMD EPYC).", "r²SCAN+rVV10 single point, 3 runs (20 atoms): from 6 s (90 k-points) to 10 s (3×3×3 k-mesh, spin-polarised) on 16 vCPUs (Intel Xeon), summing to 25 s.", "r²SCAN+rVV10 relaxation, 4 runs (20 atoms): from 5 s (24 k-points, 2 steps) to 13 s (24 k-points, 11 steps) on 16 vCPUs (Intel Xeon), summing to 38 s.", "r²SCAN+rVV10 single point with band energies, 3 runs (20 atoms, 24 k-points): from 5 s (bands at 11 k-points) to 35 s (bands at 81 k-points) on 16 vCPUs (Intel Xeon), summing to 48 s.", "Together these used 31 vCPU-minutes."]}}